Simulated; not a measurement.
{"formula": "Ce3Si2S8Cl", "space_group": "C2/c", "property": "band gap and magnetic moments under pressure", "method": {"name": "r²SCAN, from cells of slightly less and more volume with the shape and atoms relaxed, at 0 K", "program": "dft", "known_error": "In our tests of r²SCAN on nine mostly stiff crystals without moments, the gap's dE/d ln V was on average 1.0 eV from the measured one and its dE/dP 7 meV per GPa, though a soft crystal's error per GPa can be many times that, and those tests say nothing of a magnet's slopes."}, "notes": ["The remaining notes are on the crystal's structure and ground state.", "r²SCAN leaves the 4f electron of trivalent Ce at the Fermi level, which can make an insulator a metal. A partly filled 4f shell has several states in r²SCAN, and a calculation can end in one that is up to 0.1 eV per atom above the lowest.", "r²SCAN can choose the wrong magnetic order, or give one to a crystal that really has none."], "caution": "Some of these results are doubtful; see the notes after them.", "structure": {"cell": {"a": 15.672, "b": 7.73, "c": 11.06, "beta": 96.5}, "sites": [["Ce", "4e", 0, 0.1177, 0.25], ["Ce", "8f", 0.1931, 0.3786, 0.6869], ["Si", "8f", 0.1606, 0.0309, 0.0312], ["S", "8f", 0.0656, 0.1555, 0.5549], ["S", "8f", 0.1465, 0.2487, 0.1419], ["S", "8f", 0.1485, 0.0884, 0.8431], ["S", "8f", 0.2155, 0.4264, 0.4155], ["Cl", "4e", 0, 0.4955, 0.25]], "relaxed_in": "r²SCAN", "starting_structure": "a measured one from the Crystallography Open Database"}, "values": {"gap_slope_with_pressure_meV_per_GPa": null, "gap_slope_with_log_volume_eV": null, "least_direct_gap_slope_with_log_volume_eV": null, "log_moment_slope_with_log_volume": null, "hydrostatic_bulk_modulus_GPa": null}, "ground_state": {"method": "r²SCAN", "program": "dft", "energy_above_hull_meV_per_atom": 0, "band_gap_eV": 0.98, "magnetic_order": "antiferromagnetic", "kind_of_order_is_decided_in_this_method": false}, "notes_on_the_results": {"notes": ["Under pressure the cell's shape doesn't follow smoothly, so the numbers that follow may be far off, and don't count as results. With 2% less and more volume (steps of 0.02 in ln V), and the shape and atoms relaxed, in the same magnetic order, the pressure changes by +0.98 and −0.85 GPa, which is a bulk modulus of 45.8 GPa. Each 1% of volume changes a by 0.44%, b by 0.21% and c by 0.33%, and the angles too. The r²SCAN gap changes by −17 meV when squeezed and by −14 meV when stretched. Those make no single slope. The squeezed side alone gives a dE/d ln V of 0.86 eV and the stretched side −0.69, and neither counts as a result. The least direct gap changes by −17 meV when squeezed and by −15 meV when stretched. Those make no single slope. The squeezed side alone gives a dE/d ln V of 0.86 eV and the stretched side −0.73, and neither counts as a result. The integral of the spin density's size, which is 0.23 μB per atom, changes by −0.19% when squeezed and by +0.16% when stretched, so d ln m/d ln V is 0.09.", "Its elastic constants didn't settle whether the structure is mechanically stable, and these results are for it with its symmetry kept.", "The remaining notes are on the crystal's structure and ground state.", "The magnetic order is undecided, since the lowest states are too close to rank with confidence.", "Beside the open 4f shell of trivalent Ce, the gap in r²SCAN usually opens at the 4f levels, and one of this size was typically a third of HSE06's in our tests."]}, "run_times": {"this_property": ["r²SCAN relaxation in a fixed cell, 4 runs (28 atoms, 60 k-points, spin-polarised): from 11 min (4 steps) to 25 min (7 steps) on 16 vCPUs (AMD EPYC), summing to 78 min.", "r²SCAN relaxation in a fixed cell, 5 runs (28 atoms, 60 k-points, spin-polarised): from 22 min (6 steps) to 37 min (7 steps) on 32 vCPUs (AMD EPYC), summing to 2.6 h.", "r²SCAN relaxation in a fixed cell, with its SCF unconverged, 5 runs (28 atoms, 60 k-points, spin-polarised): 7.0 to 8.8 min each on 16 vCPUs (AMD EPYC), summing to 41 min.", "r²SCAN single point with band energies, with its SCF unconverged (28 atoms, 60 k-points, bands at 33 k-points, spin-polarised): 7.6 min on 16 vCPUs (AMD EPYC).", "r²SCAN single point with band energies, 3 runs (28 atoms, 60 k-points, spin-polarised): from 8.0 min (bands at 33 k-points) to 17 min (bands at 32 k-points) on 16 vCPUs (AMD EPYC), summing to 41 min.", "Together these used 127 vCPU-hours."]}}